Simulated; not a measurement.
{"formula": "CuMnTeSe", "space_group": "R3m", "property": "electric field gradients and quadrupole couplings", "method": {"name": "r²SCAN+rVV10", "program": "dft", "known_error": "In our tests on 74 crystals, none a known magnet or with a U, 83 quadrupole couplings lay typically 10% from the measured ones, but small ones can be far off, and in four salts with nearly degenerate d orbitals Fe's Mössbauer splittings were mostly 1.6 to 3 times too large."}, "notes": ["The gradients are for atoms at rest. Vzz is the tensor's principal value of largest size. A coupling is the size of eQVzz/h, for the isotope's tabulated quadrupole moment Q (Stone, IAEA, INDC(NDS)-0833, 2021).", "Spin–orbit coupling is left out, which can move the gradients at and beside Te. In our tests it moved some heavy elements' by next to nothing, and Bi's in Bi₂Se₃ by over half.", "The gradients are those of the magnetic state, whose order, uneven filling of the orbitals or slight distortion can give a site a gradient or an asymmetry that the structure's symmetry forbids. Where it makes a site's atoms differ, the largest is given. An NQR line leaves out the hyperfine field of that order, which would split it.", "The remaining notes are on the crystal's structure and ground state.", "Without a U, r²SCAN+rVV10 can turn an insulating sulfide or selenide with moments into a metal, as r²SCAN did GaV₄S₈ in our tests, though most such metals had no gap in HSE06 either.", "r²SCAN+rVV10 can give a metal moments that are too large, or that the real one lacks, and can choose the wrong order."], "caution": "Some of these results are doubtful; see the notes after them.", "values": {"sites": {"Cu": {"Vzz_1e21_V_per_m2": -3.08, "asymmetry": 0.04, "Vzz_axis": "along c (towards a neighbouring Se)", "isotope": "63Cu", "quadrupole_coupling_size_MHz": 16.4, "highest_NQR_line_MHz": 8.2}, "Mn": {"Vzz_1e21_V_per_m2": 1.44, "asymmetry": 0.08, "isotope": "55Mn", "quadrupole_coupling_size_MHz": 11.5, "highest_NQR_line_MHz": 3.45}, "Te": {"Vzz_1e21_V_per_m2": -14.5, "asymmetry": 0.32}, "Se": {"Vzz_1e21_V_per_m2": 4.66, "asymmetry": 0.29}}}, "structure": {"cell": {"a": 4.072, "c": 20.528}, "sites": [["Cu", "3a", 0, 0, 0], ["Mn", "3a", 0, 0, 0.4898], ["Te", "3a", 0, 0, 0.6214], ["Se", "3a", 0, 0, 0.1164]], "relaxed_in": "r²SCAN+rVV10", "starting_structure": "a calculated one from the Alexandria database"}, "ground_state": {"method": "r²SCAN+rVV10", "program": "dft", "energy_above_hull_meV_per_atom": 82, "magnetic_order": "antiferromagnetic"}, "notes_on_the_results": {"notes": ["By Löwdin's projections, Cu's d orbitals hold 9.71 electrons, and dxy + dx²−y² − (dxz + dyz)/2 − dz² is −0.03, with z along the axis of Vzz. These counts move charge from anions to cations, so they compare only between sites with like neighbours, and to about 0.03 electron. A positive imbalance makes Vzz more positive, but uneven p orbitals, which aren't counted, often outweigh it.", "At Mn, Te and Se, a coarser mesh of k-points may change the gradient by up to a quarter, or by 0.04 × 10²¹ V/m² where it is small.", "The remaining notes are on the crystal's structure and ground state.", "In its magnetic order, a distortion strains the crystal by up to 1.8%, which is averaged out in the structure that is given."]}, "run_times": {"this_property": ["r²SCAN+rVV10 single point with electric field gradients, 2 runs (8 atoms, spin-polarised): 74 s (972 k-points) and 2.5 min (1,920 k-points) on 16 vCPUs (AMD EPYC).", "r²SCAN+rVV10 single point (8 atoms, 1,024 k-points, spin-polarised): 88 s on 16 vCPUs (AMD EPYC).", "Together these used 83 vCPU-minutes."]}}